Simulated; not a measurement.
{"formula": "Li3Co2Fe2O8", "space_group": "P-1", "property": "relaxed structure and formation energy", "method": {"name": "r²SCAN+U (U = 2.3 eV on Co and 2.5 eV on Fe)", "program": "dft", "known_error": "On oxides and halides with a U in our tests, it missed measured formation enthalpies by 0.03 eV per atom and volumes by 1% on average. Its competing phases and elements may have used any of our builds. Put on one zero, their energies agreed within 0.13 meV per atom in nine of ten, but about one magnetic run in fifty ended in another state."}, "notes": ["A learned potential took the relaxation's first steps, and DFT finished it. No distortion of lower symmetry was looked for, except any that an order of spins or orbitals brings, so the crystal may be unstable against one.", "The hull is built from a list of measured and predicted phases of these elements, in the same method. Most of those were relaxed by a learned potential and then loosely by DFT, which in a few left the potential's cell as it was.", "The energies of the metals with a U, and of O₂, F₂ and Cl₂, each have a shift that is fitted to measured formation enthalpies.", "A label such as Li1 counts that element's sites, in the structure's order.", "The crystal's structure is within 0.1 Å of space group C2/m.", "The formation energy is relative to bcc Li, Co's fitted energy, Fe's fitted energy and O₂'s fitted energy.", "Its gap is called direct or indirect in the zone of the magnetic cell, which is twice as large as the crystal's primitive cell and folds its bands.", "In our tests on oxides, the gap in r²SCAN with a U missed measured ones by 0.5 eV on average, and was about as often too wide as too narrow.", "r²SCAN+U can choose the wrong magnetic order, or give one to a crystal that really has none.", "With a U, an order of the d orbitals can distort a crystal far more than it really does."], "caution": "Some of these results are doubtful; see the notes after them.", "values": {"formation_energy_eV_per_atom": -1.648, "energy_above_hull_meV_per_atom": 65, "band_gap_eV": 1.28, "gap_is_direct": false, "least_direct_gap_eV": 1.42, "density_g_per_cm3": 4.59, "volume_Å3_per_atom": 9.13, "magnetic_order": "antiferromagnetic", "kind_of_order_is_decided_in_this_method": true, "net_moment_μB_per_formula_unit": 0.0, "dimensions_of_bonding": 3, "is_polar": false, "nearest_neighbours_Å": {"Co–O": 1.87, "Fe–O": 2.0, "Li–O": 2.07}, "neighbours": {"Li1": "6 O (2 at 2.12, 2 at 2.16 and 2 at 2.18 Å) [LiO₆ octahedron, angles 80 to 100°]", "Li2 and Li3": "6 O at 2.07 to 2.11 Å [LiO₆ octahedron, angles 81 to 99°]", "Co1": "6 O (4 at 1.87 and 2 at 1.91 Å) [CoO₆ octahedron, angles 85 to 95°]", "Co2": "6 O (4 at 1.94 and 2 at 1.95 Å) [CoO₆ octahedron, angles 82 to 98°]", "Fe1 and Fe2": "6 O at 2.00 to 2.04 Å [FeO₆ octahedron, angles 80 to 100°]", "O1": "1 Co at 1.87 Å, 2 Fe at 2.03 and 2.04 Å and 2 Li at 2.07 and 2.08 Å", "O2 and O3": "2 Co at 1.87 to 1.94 Å, 1 Fe at 2.02 to 2.03 Å and 2 Li at 2.07 to 2.18 Å", "O4": "1 Co at 1.95 Å, 2 Fe at 2.00 and 2.01 Å and 3 Li (1 at 2.08, 1 at 2.11 and 1 at 2.12 Å)"}, "shortest_distances_of_other_pairs_Å": {"Li–Fe": 2.86, "Co–Co": 2.86, "Li–Li": 2.87, "Li–Co": 2.87, "Co–Fe": 2.87, "Fe–Fe": 2.94}, "lowest_mixture_of_other_formulas": [{"formula": "LiCoO2", "space_group": "R-3m", "share_of_atoms": 0.533, "formation_energy_eV_per_atom": -1.699, "structure_is_from": "the Materials Project"}, {"formula": "LiFe5O8", "space_group": "P4_332", "share_of_atoms": 0.233, "formation_energy_eV_per_atom": -1.789, "structure_is_from": "the Materials Project"}, {"formula": "LiFeO2", "space_group": "I4_1/amd", "share_of_atoms": 0.2, "formation_energy_eV_per_atom": -1.949, "structure_is_from": "the Materials Project"}, {"formula": "O2", "share_of_atoms": 0.033}], "energy_above_that_mixture_meV_per_atom": 65}, "structure": {"cell": {"a": 5.723, "b": 5.747, "c": 5.762, "alpha": 61.35, "beta": 60.69, "gamma": 60.87}, "sites": [["Li", "1a", 0, 0, 0], ["Li", "1b", 0, 0, 0.5], ["Li", "1c", 0, 0.5, 0], ["Co", "1g", 0, 0.5, 0.5], ["Co", "1h", 0.5, 0.5, 0.5], ["Fe", "1e", 0.5, 0.5, 0], ["Fe", "1f", 0.5, 0, 0.5], ["O", "2i", 0.235, 0.2707, 0.271], ["O", "2i", 0.2444, 0.712, 0.2834], ["O", "2i", 0.2493, 0.2771, 0.7156], ["O", "2i", 0.2717, 0.7369, 0.7422]], "relaxed_in": "r²SCAN+U (U = 2.3 eV on Co and 2.5 eV on Fe)", "before_relaxation": {"source": "a calculated one from the Materials Project", "space_group": "C2/m", "cell": {"a": 10.173, "b": 5.95, "c": 5.872, "beta": 125.05}, "sites": [["Li", "2a", 0, 0, 0], ["Li", "4e", 0.25, 0.25, 0], ["Co", "2b", 0, 0.5, 0], ["Co", "2d", 0, 0.5, 0.5], ["Fe", "4f", 0.25, 0.25, 0.5], ["O", "4i", 0.2545, 0, 0.2684], ["O", "4i", 0.2707, 0, 0.762], ["O", "8j", 0.004, 0.2808, 0.2428]]}}, "notes_on_the_results": {"notes": ["The crystal's relaxation began in space group C2/m with 15 atoms in the primitive cell, and didn't keep that symmetry.", "Through its 6 O, Li1 shares edges with 4 Li, 2 Co and 4 Fe, and corners with 6 Co. Through their 6 O, Li2 and Li3 each share edges with 4 Li, 4 Co and 2 Fe, and corners with 6 Fe. Through its 6 O, Co1 shares edges with 6 Li, 2 Co and 4 Fe. Through its 6 O, Co2 shares edges with 4 Li, 2 Co and 4 Fe, and corners with 6 Li. Through its 6 O, each Fe shares edges with 4 Li, 4 Co and 2 Fe, and corners with 6 Li.", "In rougher runs, whose k-points may differ, another magnetic order lies only 2.0 meV per magnetic atom above the one that is given, and has a gap in r²SCAN+U that is about 0.4 eV narrower.", "Occupations of the d shells' natural orbitals, out of 1 for each spin, with U = 2.3 eV on Co and 2.5 eV on Fe: Co1, majority 1.00 × 2, 0.99, 0.57, 0.53 and minority 1.00, 0.99, 0.48, 0.35, 0.19; Co2, 1.00, 0.99 × 2, 0.33, 0.32 in both spins; Fe2, majority 1.00 × 3, 0.99 × 2 and minority 0.28, 0.27, 0.09, 0.08, 0.07; Fe1, majority 1.00 × 3, 0.99 × 2 and minority 0.29, 0.27, 0.10, 0.08, 0.07.", "The electrons with a U may settle in several states, and this is the lowest that a search found in this cell. The orbitals with a U have less symmetry than the starting structure, and the atoms were free to follow.", "In r²SCAN+U, the closest state found with a higher spin on some of its Co lies 481 meV per such Co above the ground state. The balance between spin states depends strongly on the U, so the real crystal may be in another.", "Its low-spin Co has almost no moment, but its two spins fill different mixtures of the d orbitals. This method can give that near a spin crossover, and it may not be real.", "Its competing phases had fewer starts in their searches, so one with Co may have a lower state too, which would raise the energy above the hull."]}, "run_times": {"relaxation_and_ground_state": ["The learned potential PET-OMat, first guess at the structure, which DFT may not use (15 atoms): 9 s on 4 vCPUs (Intel Xeon).", "r²SCAN+U single point, 18 runs: from 10 s (15 atoms, 72 k-points, spin-polarised, light settings) to 2.5 min (15 atoms, 4×4×4 k-mesh, spin-polarised) on 4 vCPUs (Intel Xeon), summing to 10 min.", "r²SCAN+U single point, 17 runs (spin-polarised): from 11 s (30 atoms, 36 k-points, light settings) to 1.7 min (15 atoms, 576 k-points) on 16 vCPUs (Intel Xeon), summing to 6.9 min.", "r²SCAN+U search for the lowest filling of the orbitals, 6 runs (spin-polarised, light settings): from 50 s (30 atoms, 15 k-points) to 18 min (15 atoms, 3×3×3 k-mesh) on 4 vCPUs (Intel Xeon), summing to 44 min.", "r²SCAN+U search for the lowest filling of the orbitals (30 atoms, 12 k-points, spin-polarised, light settings): 1.7 min on 16 vCPUs (Intel Xeon).", "r²SCAN+U single point, 5 runs (15 atoms, 4×4×4 k-mesh, spin-polarised): 60 s to 11 min each on 4 vCPUs (Intel Xeon), summing to 34 min.", "r²SCAN+U single point, 5 runs (15 atoms, spin-polarised): from 28 s (4×4×4 k-mesh) to 2.1 min (5×5×5 k-mesh, light settings) on 16 vCPUs (Intel Xeon), summing to 5.0 min.", "r²SCAN+U relaxation, 11 runs: from 20 s (15 atoms, 5×5×5 k-mesh, spin-polarised, 6 steps) to 2.5 min (15 atoms, 576 k-points, spin-polarised, 10 steps) on 16 vCPUs (Intel Xeon), summing to 12 min.", "r²SCAN+U relaxation (15 atoms, 5×5×5 k-mesh, spin-polarised, 7 steps): 58 s on 4 vCPUs (Intel Xeon).", "r²SCAN+U relaxation, 17 runs (spin-polarised): from 23 s (15 atoms, 7×7×7 k-mesh, 2 steps) to 6.1 min (15 atoms, 7×7×7 k-mesh, 18 steps) on 16 vCPUs (Intel Xeon), summing to 31 min.", "r²SCAN+U single point, 40 runs (spin-polarised): from 7 s (15 atoms, 90 k-points, light settings) to 2.4 min (30 atoms, 224 k-points) on 16 vCPUs (Intel Xeon), summing to 31 min.", "r²SCAN+U single point, 3 runs (15 atoms): from 29 s (108 k-points, light settings) to 53 s (4×4×4 k-mesh, spin-polarised) on 4 vCPUs (Intel Xeon), summing to 1.9 min.", "r²SCAN+U single point with band energies, 2 runs (30 atoms, 224 k-points, spin-polarised): 67 s (bands at 28 k-points) and 87 s (bands at 144 k-points) on 16 vCPUs (Intel Xeon).", "Together these used 30 vCPU-hours."]}}